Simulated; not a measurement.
{"title": "The residual resistivity of Al (fcc) with Co on sites of Al, 2.9 for each 100 of all its sites", "composition, at.%": {"Al": 97.1, "Co": 2.9}, "the perfect crystal": "Al (fcc), Fm-3m (225)", "series": ["The residual resistivity of Al (fcc) with Co on sites of Al", "The residual resistivity of Al (fcc) with defects, about 3 for each 100 of all the crystal's sites", "The residual resistivity of metals with Co on sites of the host, about 3 for each 100 of all the crystal's sites"], "method": "The Kubo–Greenwood formula, summed by our own script on the levels and velocities of plane-wave PAW DFT in VASP 6.6.1, in PBEsol, r²SCAN and LDA, all on structures that PBEsol relaxed at 400 eV on 2×2×2 k-points. Each method has one self-consistent run on each cell, on 8 other inequivalent k-points, at 400 eV, with a Gaussian smearing of 0.1 eV and the PBE PAW datasets Al and Co. The moments are collinear and began parallel, but were free to turn over, and no other magnetic order was tried. Each spin's resistivity is fitted alone, and the two are combined in parallel, as if no spin flipped. PBEsol comes first, since r²SCAN tends to overestimate metals' moments. Since weak moments are easily lost, each run's charge first settled without spin, and moments of 0.8 μB on each Co then had 20 steps of plain mixing, before Pulay's. The atoms' relaxation lacked that care, and may have had smaller moments or none. The perfect crystal was run without spin. A periodic cell conducts perfectly by itself, so each one's conductivity, as a mean over directions, was summed with an added scattering rate η of 0.1 to 0.5 eV (a Lorentzian's half width), and fitted to 1/(ρ + aη) + cη. The result is the cells' mean ρ, and the extrapolation is our own. The atoms are at rest, so it leaves out phonons, as well as grain boundaries, surfaces, spin–orbit coupling and localisation beyond the cell.", "structures found by": "Three supercells of different shapes each had 208 Al sites. In each, 6 random Al atoms were replaced by Co. Each cell was shaken and relaxed on the learned potential PET-MAD, and PBEsol then relaxed its atoms and its cell. The disorder is frozen in, and wasn't annealed. We didn't calculate whether the crystal would hold so much, or would hold it in this form, so a real film may instead have other defects, clusters or a second phase.", "our tests": "We compared about 680 of our results with about 3 defects for each 100 sites, in PBEsol, with the dilute limit by another method and program, which they needn't match exactly. In hosts with ample carriers, about 530 defects with no spin gave a median of 0.99 times that limit, with four fifths between 0.78 and 1.22 times, and all between 0.3 and 2.5. Another 70 weak scatterers, whose limit is under 5 µΩ·cm, gave 0.8 to 2.3 times, and 34 that were run with spin 0.2 to 1.9. In semimetals and other hosts with few carriers, 46 gave 0.1 to 3.3 times. That leaves out the cases that we call unresolved and ten whose guests lay in another place, and no larger amount was compared. The functionals share these errors, so their spread is no bound on them.", "lab check": "This method narrowly passed its lab check on crystals. r²SCAN (or PBEsol, for three with moments) was off by a factor of 1.32 on average, where our limit for passing is 1.35, against the measured residual resistivities of 21 crystals with 2 to 26% of vacancies or solutes. It gave 0.6 to 1.3 times the measured value, but 3.5 times for one nitride whose perfect crystal is unstable. It put in the right order all ten pairs that differ only in amount, and whose measured values differ by over 20%. None had interstitials or exchanged atoms, and none was of NiAl, TiN, Ru, Mo, Rh or Ir.", "doubts": ["Its moments began parallel, and its electrons' spins never flip. Unaligned moments or spin–orbit coupling could raise the value. r²SCAN tends to overestimate metals' moments."], "results": {"PBEsol": {"the residual resistivity, in µΩ·cm": 9.3, "the same from each cell alone, µΩ·cm": [10.3, 9.9, 7.7], "the same from η of 0.2 to 0.6 eV, µΩ·cm": 10.2, "the same for each spin alone, along the starting moments and against them, as a mean over the cells with spin, µΩ·cm": [19, 19], "the same for the perfect crystal, which should give zero, µΩ·cm": 0.1, "states at the Fermi level, per eV and atom": 0.4, "the perfect crystal's states there": 0.43, "mean and largest size of an atom's moment, μB": [0.0, 0.0], "each cell's net moment and the sum of its atoms' moments' sizes, μB": [[0.0, 0.0], [0.0, 0.0], [0.0, 0.0]]}, "r²SCAN": {"the residual resistivity, in µΩ·cm": 9.1, "the same from each cell alone, µΩ·cm": [9.7, 10.1, 7.6], "the same from η of 0.2 to 0.6 eV, µΩ·cm": 10.1, "the same for each spin alone, along the starting moments and against them, as a mean over the cells with spin, µΩ·cm": [14, 26], "the same for the perfect crystal, which should give zero, µΩ·cm": 0.0, "states at the Fermi level, per eV and atom": 0.36, "the perfect crystal's states there": 0.41, "mean and largest size of an atom's moment, μB": [0.01, 0.64], "each cell's net moment and the sum of its atoms' moments' sizes, μB": [[3.0, 3.0], [2.3, 2.3]]}, "LDA": {"the residual resistivity, in µΩ·cm": 9.0, "the same from each cell alone, µΩ·cm": [10.2, 9.5, 7.4], "the same from η of 0.2 to 0.6 eV, µΩ·cm": 9.8, "the same for each spin alone, along the starting moments and against them, as a mean over the cells with spin, µΩ·cm": [18, 18], "the same for the perfect crystal, which should give zero, µΩ·cm": 0.1, "states at the Fermi level, per eV and atom": 0.4, "the perfect crystal's states there": 0.42, "mean and largest size of an atom's moment, μB": [0.0, 0.0], "each cell's net moment and the sum of its atoms' moments' sizes, μB": [[0.0, 0.0], [0.0, 0.0], [0.0, 0.0]]}}, "the methods' range, as % of their mean": 3, "the resistivity over the number of defects for each 100 of all the sites, µΩ·cm": {"PBEsol": 3.2, "r²SCAN": 3.2, "LDA": 3.1}, "each element's rough share of the states at the Fermi level within the atoms' spheres, in PBEsol, %": {"Al": 73, "Co": 27}, "the relaxed cells, in PBEsol": {"density, g/cm³": 2.92, "the perfect crystal's density, g/cm³": 2.76, "swelling over the perfect crystal with as many sites, % by volume (unsure by 0.5 points or more)": -2.0, "the largest principal strain of any cell against the perfect crystal, at equal volumes, % (unsure by up to 2 points)": 0.6, "rms move of the atoms from their sites, Å": 0.09, "shortest and typical distance from an atom of the first element to the nearest of the second, Å": {"Co–Co": [3.06, 4.32], "Co–Al": [2.57, 2.65], "Al–Al": [2.59, 2.79]}}, "the first cell": {"vectors, Å": [[3.976, -9.977, 10.038], [3.955, -7.971, -12.027], [13.912, 5.996, 0.011]], "atoms, Å": [["Al", 17.85, -4.03, -10.05], ["Al", 17.85, -5.94, -8.12], ["Al", 17.87, -7.95, -6.04], ["Al", 15.89, -11.95, -4.0], ["Al", 17.88, -9.98, -4.0], ["Al", 19.87, -7.98, -4.01], ["Al", 15.88, -14.07, -2.05], ["Al", 17.87, -12.04, -1.98], ["Al", 19.88, -9.99, -1.98], ["Al", 11.82, -6.03, -10.03], ["Al", 13.93, -4.1, -10.05], ["Al", 15.89, -1.99, -10.04], ["Al", 9.87, -9.94, -8.11], ["Al", 11.89, -7.97, -8.06], ["Al", 13.96, -5.97, -8.08], ["Al", 15.9, -4.05, -8.11], ["Al", 9.9, -11.94, -6.04], ["Al", 11.91, -9.96, -6.04], ["Al", 13.9, -7.95, -6.05], ["Al", 15.89, -5.98, -6.0], ["Al", 17.85, -3.98, -6.05], ["Al", 9.93, -13.97, -3.98], ["Al", 11.92, -11.96, -4.01], ["Al", 13.89, -9.96, -4.02], ["Al", 15.89, -7.97, -4.0], ["Al", 17.88, -5.98, -4.0], ["Al", 9.98, -16.04, -1.99], ["Al", 11.93, -13.92, -2.01], ["Al", 13.93, -11.98, -2.02], ["Al", 15.9, -9.98, -1.99], ["Al", 17.89, -7.98, -1.99], ["Al", 15.9, -12.01, 0.01], ["Al", 17.88, -9.98, 0.02], ["Al", 19.88, -7.99, 0.03], ["Al", 6.18, -8.08, -10.12], ["Al", 7.94, -5.99, -10.12], ["Al", 9.91, -4.01, -10.06], ["Al", 5.99, -9.96, -8.11], ["Al", 7.94, -8.04, -8.05], ["Al", 9.87, -6.02, -8.07], ["Al", 11.92, -4.01, -8.04], ["Al", 13.94, -2.01, -8.01], ["Al", 15.91, 0.0, -8.02], ["Al", 5.95, -11.94, -6.06], ["Al", 7.92, -9.96, -5.99], ["Al", 9.91, -7.98, -6.04], ["Al", 11.91, -5.97, -6.04], ["Al", 13.93, -3.96, -6.02], ["Al", 15.9, -1.92, -5.96], ["Al", 7.92, -11.97, -4.01], ["Al", 9.93, -9.97, -4.0], ["Al", 11.91, -7.96, -4.01], ["Al", 13.89, -5.96, -4.0], ["Al", 15.89, -3.99, -4.01], ["Al", 7.95, -13.98, -2.0], ["Al", 9.92, -11.95, -1.99], ["Al", 11.92, -9.96, -1.99], ["Al", 13.9, -7.97, -1.99], ["Al", 15.89, -5.97, -1.99], ["Al", 17.86, -3.96, -2.01], ["Al", 8.0, -16.02, -0.02], ["Al", 9.95, -13.98, 0.0], ["Al", 11.93, -11.96, 0.02], ["Al", 13.92, -9.98, 0.03], ["Al", 15.9, -7.97, 0.04], ["Al", 17.88, -5.98, 0.03], ["Al", 13.91, -11.97, 2.05], ["Al", 15.9, -9.99, 2.06], ["Al", 17.89, -8.0, 2.07], ["Al", 3.99, -8.0, -8.06], ["Al", 5.99, -6.04, -8.06], ["Al", 7.93, -3.98, -8.01], ["Al", 5.93, -7.97, -6.02], ["Al", 7.93, -5.96, -6.01], ["Al", 9.93, -3.97, -6.0], ["Al", 11.94, -1.96, -5.98], ["Al", 13.98, 0.03, -5.92], ["Al", 5.93, -9.95, -4.01], ["Al", 7.94, -7.95, -4.0], ["Al", 9.94, -5.95, -4.01], ["Al", 11.92, -3.93, -3.99], ["Al", 13.98, -1.88, -3.99], ["Al", 5.95, -11.97, -1.99], ["Al", 7.93, -9.97, -1.99], ["Al", 9.93, -7.96, -2.0], ["Al", 11.91, -5.95, -1.98], ["Al", 13.91, -3.94, -2.0], ["Al", 15.87, -1.92, -2.04], ["Al", 7.94, -11.98, 0.02], ["Al", 9.93, -9.95, 0.03], ["Al", 11.91, -7.96, 0.03], ["Al", 13.9, -5.96, 0.03], ["Al", 15.87, -3.95, 0.01], ["Al", 7.94, -14.01, 2.03], ["Al", 9.92, -11.98, 2.04], ["Al", 11.91, -9.97, 2.04], ["Al", 13.91, -7.97, 2.05], ["Al", 15.9, -5.97, 2.05], ["Al", 17.88, -3.98, 2.04], ["Al", 13.86, -9.95, 4.09], ["Al", 15.91, -7.99, 4.08], ["Al", 17.91, -6.0, 4.09], ["Al", 3.91, -5.97, -5.93], ["Al", 5.91, -3.99, -5.98], ["Al", 7.92, -1.98, -5.97], ["Al", 3.89, -7.91, -4.02], ["Al", 5.96, -5.95, -3.98], ["Al", 7.9, -3.95, -3.97], ["Al", 9.88, -1.95, -3.95], ["Al", 11.87, 0.02, -3.97], ["Al", 14.02, 1.96, -3.95], ["Al", 5.92, -7.95, -2.01], ["Al", 7.92, -5.94, -1.98], ["Al", 9.91, -3.96, -1.98], ["Al", 11.93, -1.92, -1.98], ["Al", 14.01, 0.06, -2.03], ["Al", 5.95, -9.97, 0.02], ["Al", 7.93, -7.97, 0.01], ["Al", 9.9, -5.95, 0.03], ["Al", 11.92, -3.95, 0.02], ["Al", 13.9, -1.93, 0.02], ["Al", 15.89, 0.05, 0.06], ["Al", 5.96, -11.99, 2.04], ["Al", 7.95, -9.98, 2.03], ["Al", 9.91, -7.95, 2.04], ["Al", 11.91, -5.97, 2.04], ["Al", 13.91, -3.97, 2.03], ["Al", 15.88, -1.97, 2.04], ["Al", 7.93, -11.99, 4.02], ["Al", 9.93, -9.97, 4.09], ["Al", 11.89, -7.98, 4.05], ["Al", 13.89, -5.99, 4.07], ["Al", 15.9, -3.99, 4.06], ["Al", 13.82, -7.98, 6.12], ["Al", 15.9, -6.02, 6.07], ["Al", 17.93, -4.01, 6.1], ["Al", 2.0, -4.03, -5.91], ["Al", 3.9, -4.0, -3.95], ["Al", 5.87, -1.99, -3.91], ["Al", 7.87, 0.05, -3.83], ["Al", 3.87, -6.01, -2.09], ["Al", 5.83, -3.9, -1.98], ["Al", 7.88, -1.98, -1.93], ["Al", 9.87, 0.1, -1.96], ["Al", 11.98, 1.98, -2.02], ["Al", 13.95, 3.97, -1.94], ["Al", 3.94, -7.97, -0.02], ["Al", 5.93, -5.95, 0.0], ["Al", 7.84, -3.91, 0.01], ["Al", 9.93, -1.92, 0.01], ["Al", 11.93, 0.14, 0.07], ["Al", 13.97, 2.04, 0.06], ["Al", 5.96, -7.98, 2.03], ["Al", 7.91, -5.94, 2.02], ["Al", 9.91, -3.97, 2.02], ["Al", 11.92, -1.99, 2.01], ["Al", 13.86, 0.11, 2.0], ["Al", 5.97, -9.99, 4.05], ["Al", 7.96, -7.97, 4.05], ["Al", 9.94, -5.98, 4.07], ["Al", 11.93, -3.99, 4.04], ["Al", 13.9, -1.97, 4.02], ["Al", 15.89, 0.07, 3.97], ["Al", 6.04, -11.93, 6.13], ["Al", 7.96, -10.01, 6.07], ["Al", 9.96, -8.03, 6.2], ["Al", 11.9, -6.06, 6.13], ["Al", 13.91, -4.02, 6.06], ["Al", 15.9, -1.99, 6.03], ["Al", 13.86, -6.09, 8.07], ["Al", 15.91, -4.04, 8.08], ["Al", 2.06, -3.93, -1.99], ["Al", 5.77, -0.06, -1.91], ["Al", 3.96, -4.07, -0.06], ["Al", 5.46, -1.88, -0.05], ["Al", 7.9, 0.07, -0.08], ["Al", 9.91, 1.99, 0.0], ["Al", 11.93, 3.85, 0.07], ["Al", 3.97, -6.0, 2.02], ["Al", 5.85, -3.84, 1.94], ["Al", 7.91, -1.91, 1.94], ["Al", 9.99, 0.12, 1.98], ["Al", 3.98, -7.99, 4.05], ["Al", 5.95, -5.94, 4.0], ["Al", 7.91, -3.95, 3.98], ["Al", 9.94, -1.96, 3.97], ["Al", 11.93, 0.08, 3.93], ["Al", 6.0, -8.02, 6.08], ["Al", 7.97, -5.99, 6.04], ["Al", 9.95, -4.01, 6.03], ["Al", 11.92, -1.98, 6.0], ["Al", 6.19, -10.09, 8.14], ["Al", 7.93, -7.99, 8.1], ["Al", 9.99, -6.07, 8.06], ["Al", 2.49, -1.89, -0.01], ["Al", 5.95, 1.93, -0.08], ["Al", 2.13, -3.84, 1.93], ["Al", 5.76, -0.08, 1.86], ["Al", 3.98, -3.91, 3.94], ["Al", 3.98, -6.0, 6.02], ["Al", 4.03, -8.05, 8.06], ["Al", 0.07, -0.11, 0.02], ["Co", 15.88, 0.07, -3.98], ["Co", 11.91, -7.99, 8.07], ["Co", 3.94, -2.09, -2.14], ["Co", 11.91, 1.99, 2.07], ["Co", 3.99, 0.23, -0.02], ["Co", 4.01, -2.01, 2.12]]}, "run_times": ["relaxations with the learned potential PET-MAD, and not DFT, 4 runs (208 atoms): 31 to 49 s each on 4 vCPUs (AMD EPYC, Intel Xeon).", "PBEsol test for moments, in VASP, 3 runs (208 atoms): 718 to 1,168 s each on 32 vCPUs (AMD EPYC).", "PBEsol relaxation, in VASP, 4 runs (208 atoms): 243 to 1,572 s each on 32 vCPUs (AMD EPYC, Intel Xeon).", "r²SCAN single point with optical matrix elements, in VASP, 6 runs (208 atoms): 614 to 10,786 s each on 32 vCPUs (AMD EPYC, Intel Xeon).", "PBEsol single point with optical matrix elements, in VASP, 6 runs (208 atoms): 307 to 2,433 s each on 32 vCPUs (AMD EPYC, Intel Xeon).", "LDA single point with optical matrix elements, in VASP, 6 runs (208 atoms): 200 to 2,290 s each on 32 vCPUs (AMD EPYC, Intel Xeon)."]}